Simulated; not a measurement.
{"formula": "CaRhSn2", "space_group": "Cmcm", "property": "orbital make-up of the electronic states", "method": {"name": "r²SCAN, with Löwdin's projections of the states", "program": "our DFT code", "known_error": "In our tests on 61 crystals, our DFT code and VASP agreed within 0.05 eV on a centre and 1 point on a share nine times in ten, but another choice of orbitals often changes a share by 10 to 60% of itself, and typically moves a centre by 0.1 eV, or by 0.3 for an early metal's d and 0.7 for a metal's p."}, "notes": ["Our DFT code projects the states on free atoms' orbitals, made orthogonal by Löwdin's method, and our own script averages over energy, so counts and shares are approximate.", "A shell's centre is the mean energy of the middle 80% of its filled states, over all its element's atoms, and its marks are the means around their 10% and 90% points. Its count includes its share of the bonds, so a formally empty shell has one too.", "Energies are from the Fermi level, and states are counted down to −12 eV, or −17 for Sn 5s and Sn 5p. A shell may have gaps between its marks, so its centre is a mean and needn't be a level. Weight in a distant band can pull a mark far out, and the centre too.", "Densities of states are of both spins, and are converged to about 5%, except beside narrow peaks and in dips. Those at the Fermi level are averaged over about 0.1 eV, so beside a steep edge they take in its tail.", "The rest of the states lies in shells that aren't named, such as most elements' outer s, or in no orbital, as between the atoms. Most metals' empty p shells aren't projected on, so their neighbours' counts and shares take in part of that weight.", "The empty d shell of Ca is projected on for the shares, and not for the counts.", "The d shell of Ca is wide enough to take in part of the neighbours' states, so its weight at the Fermi level can be too high.", "These states are calculated without spin–orbit coupling, which would split Sn 5p."], "structure": {"cell": {"a": 4.374, "b": 10.904, "c": 7.452}, "sites": [["Ca", "4c", 0, 0.0664, 0.25], ["Rh", "4c", 0, 0.7905, 0.25], ["Sn", "8f", 0, 0.3545, 0.0476]], "relaxed_in": "r²SCAN", "starting_structure": "a calculated one from the Materials Project"}, "values": {"filled_shells": {"Rh 4d": {"electrons_per_atom": 8.6, "centre_eV": -2.49, "lower_mark_eV": -4.2, "upper_mark_eV": -1.2}, "Sn 5s": {"electrons_per_atom": 1.5, "centre_eV": -7.7, "lower_mark_eV": -9.8, "upper_mark_eV": -3.0}, "Sn 5p": {"electrons_per_atom": 2.9, "centre_eV": -3.07, "lower_mark_eV": -6.6, "upper_mark_eV": -0.7}}, "states_at_the_fermi_level_per_eV_per_atom": 0.35, "mean_states_per_eV_per_atom_in_ranges_from_the_fermi_level": {"−1.5 to 0 eV": 0.54, "−0.3 to 0 eV": 0.36, "0 to 0.3 eV": 0.37, "0 to 1.5 eV": 0.35}, "shares_at_the_fermi_level_percent": {"Sn 5p": 41, "Rh 4d": 26, "Ca 3d": 19, "Sn 5s": 7, "the rest": 8}, "states_at_the_fermi_level_per_eV_per_atom_of_its_element": {"Ca 3d": 0.26, "Rh 4d": 0.36, "Sn 5s": 0.048, "Sn 5p": 0.29}}, "ground_state": {"method": "r²SCAN", "program": "our DFT code", "energy_above_hull_meV_per_atom": 0, "magnetic_order": "none"}, "notes_on_the_results": {"notes": ["Within 1.5 eV of the Fermi level the density of states, per eV and atom and averaged over about 0.1 eV, is highest (0.76) at −1.35 eV. Within 1.5 eV of the Fermi level it is lowest (0.30) at +0.65 eV."]}, "run_times": {"this_property": ["Our DFT code, r²SCAN single point with density of states, 2 runs (8 atoms, 405 k-points, 2,304-point k-mesh for the density of states): 14 to 19 s each on 16 vCPUs (AMD EPYC).", "Of these, the runs added for the analysis of the shells used 3.7 vCPU-minutes.", "Of these, the runs added for the analysis of the Fermi level used 5.1 vCPU-minutes."]}}